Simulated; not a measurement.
{"formula": "MgCo2Ga2", "space_group": "P4/m", "property": "magnetic ordering temperature, exchange couplings and magnons", "method": {"name": "r²SCAN linear response, with a classical Monte Carlo", "program": "The DFT code and UppASD 6.0.2"}, "notes": ["The spins are turned slightly, with all the electrons free to relax, and the energy is mapped on E = −Σ J e·e over pairs of unit vectors, so a positive J favours parallel spins.", "The Curie–Weiss temperature is much rougher than an ordering temperature, and can have the wrong sign where couplings compete.", "A coupling's neighbours are the number of such pairs that an atom of its first site has, on average.", "With the same couplings, quantum spins S would have mean-field and Curie–Weiss temperatures (S + 1)/S times as large as these classical ones.", "The remaining notes are on the crystal's structure and ground state.", "r²SCAN puts the magnetic metals Cr, Fe and Co too low in energy beside many of their compounds, so one that has been made can seem unstable, most of all where that element is among its competing phases.", "In an intermetallic compound, boride, carbide or silicide of a transition metal, the gap in r²SCAN can be too wide as well as too narrow.", "r²SCAN can choose the wrong magnetic order, or give one to a crystal that really has none."], "caution": "Some of these results are doubtful; see the notes after them.", "structure": {"cell": {"a": 6.94, "c": 2.802}, "sites": [["Mg", "1a", 0, 0, 0], ["Mg", "1c", 0.5, 0.5, 0], ["Co", "4k", 0.1576, 0.32, 0.5], ["Ga", "4j", 0.1367, 0.6241, 0]], "relaxed_in": "r²SCAN", "starting_structure": "a calculated one from the Alexandria database"}, "values": {"neel_temperature_K": 603, "mean_field_temperature_K": 730, "curie_weiss_temperature_K": -217, "model_keeps_the_order": true, "magnon_bandwidth_meV": 525, "fastest_magnon_speed_km_per_s": 140, "slowest_magnon_speed_km_per_s": 80, "mean_spins_with_what_they_induce_μB": {"Co": 1.06}, "chief_couplings": [{"pair": "Co–Co", "distance_Å": 2.8, "neighbours": 2, "spins": "opposed", "J_meV": -11.9}, {"pair": "Co–Co", "distance_Å": 3.32, "neighbours": 1, "spins": "opposed", "J_meV": 5.2}, {"pair": "Co–Co", "distance_Å": 3.5, "neighbours": 2, "spins": "parallel", "J_meV": 33.6}, {"pair": "Co–Co", "distance_Å": 3.8, "neighbours": 2, "spins": "opposed", "J_meV": -15.1}, {"pair": "Co–Co", "distance_Å": 4.48, "neighbours": 4, "spins": "opposed", "J_meV": -4.3}, {"pair": "Co–Co", "distance_Å": 4.72, "neighbours": 4, "spins": "parallel", "J_meV": 2.0}, {"pair": "Co–Co", "distance_Å": 6.51, "neighbours": 1, "spins": "opposed", "J_meV": -15.8}, {"pair": "Co–Co", "distance_Å": 6.51, "neighbours": 2, "spins": "opposed", "J_meV": -1.3}, {"pair": "Co–Co", "distance_Å": 6.94, "neighbours": 2, "spins": "opposed", "J_meV": -6.7}, {"pair": "Co–Co", "distance_Å": 6.94, "neighbours": 2, "spins": "opposed", "J_meV": -0.9}]}, "ground_state": {"method": "r²SCAN", "program": "dft", "energy_above_hull_meV_per_atom": 75, "magnetic_order": "antiferromagnetic"}, "notes_on_the_results": {"notes": ["The state that began with all its spins parallel lies 49 meV per spin above this order in r²SCAN, which is far less than in the model. So its spins don't follow the model, and none of these values can be relied on.", "In this calculation it is an insulator, with a gap of 0.44 eV. That is judged on a k-mesh, between whose points so narrow a gap may close.", "All of one atom's couplings add up to: Co +189 meV. In such a sum each counts as positive where it favours this order. The model fades them out between 7 and 14 Å, and each sum is of the faded ones, though the chief couplings are given whole. In the model, parallel spins lie 122 meV per spin above this order, with the structure held.", "In the model this order is stable against every small turn, so no spiral, canting or other order lies lower.", "The magnons are from linear spin-wave theory without anisotropy. The highest magnons lie above this calculation's gap of about 0.44 eV, though the theory assumes that they lie far below the electrons' own excitations. So their bandwidth may be far too high.", "The response is on a k-mesh of 192 points, with a smearing of 0.05 eV.", "The remaining notes are on the crystal's structure and ground state.", "The crystal's relaxation began in space group P4/mbm with 10 atoms in the primitive cell, and didn't keep that symmetry.", "Against the structure on which the magnetic orders were first compared, the lowest one's relaxation strains the crystal by up to 2.1% and shifts atoms by up to 0.14 Å."]}, "run_times": {"this_property": ["r²SCAN single point (20 atoms, 81 k-points, spin-polarised, light settings): 14 s on 4 vCPUs (AMD EPYC).", "r²SCAN single point with exchange couplings (20 atoms, 192 k-points, spin-polarised): 4.3 min on 16 vCPUs (Intel Xeon).", "UppASD, classical Heisenberg Monte Carlo temperature scan with the model's ground state and spin waves (8 spins and 1,340 couplings per cell, supercells of some thousands of spins): 3.9 min on 2 vCPUs (AMD EPYC).", "Together these used 77 vCPU-minutes."]}}